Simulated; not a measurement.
{"formula": "La2InBi5", "space_group": "Cmmm", "property": "surface energy and work function", "of": {"face": "(0 1 0)", "terminations": ["InBi2 (out of InBi3), with La at 2.38 Å beneath it as cut", "Bi (out of InBi3), with La at 2.38 Å beneath it as cut"]}, "method": {"name": "r²SCAN+rVV10 on a slab", "program": "dft", "known_error": "In our r²SCAN tests, work functions were 0.2 eV too low on average and up to 0.7 (37 faces of 16 crystals), and five elements' mean surface energies within 21% of measurement; compounds' are untested."}, "notes": ["The surface stress is rough: in our test on one face of a metal, it went from 0.8 to 1.9 N/m with the mesh and the thickness.", "The cut shares one plane's atoms unevenly between the two sides, and a face that ends in a whole plane can have very different values.", "The cut breaks 12.6 Bi–Bi (3.46 to 3.58 Å), 12.6 La–Bi (3.46 to 3.47 Å), 4.2 In–Bi (3.46 Å) and 4.2 La–In (3.71 Å) bonds per nm², for the two new faces together.", "The slab's two sides differ, so its energy and stress are their means, and any pair of numbers is in the order of the terminations.", "The slab is bare and stoichiometric. A learned potential (PET-OMat) chose its cut and starting positions, from which r²SCAN+rVV10 relaxed it, with its middle held. A reconstruction may have been missed, and no other thickness was tried.", "The values leave out spin–orbit coupling."], "values": {"mean_surface_energy_J_per_m2": 0.66, "work_function_eV": [4.32, 4.21], "mean_tensile_surface_stress_averaged_over_directions_N_per_m": 1.4, "outer_atoms_move_out_from_slab_middle_A": [{"In": 0.41, "Bi": -0.14}, {"Bi": -0.19}]}, "structure": {"cell": {"a": 9.379, "b": 10.167, "c": 5.068}, "sites": [["La", "4i", 0, 0.2339, 0], ["In", "2c", 0.5, 0, 0.5], ["Bi", "2d", 0, 0, 0.5], ["Bi", "4f", 0.25, 0.25, 0.5], ["Bi", "4g", 0.2694, 0, 0]], "relaxed_in": "r²SCAN+rVV10", "starting_structure": "a calculated one from the Alexandria database", "slab": {"atoms": 24, "thickness_A": 15.3, "surface_cell": {"a": 5.07, "b": 9.38, "gamma": 90.0}}}, "ground_state": {"method": "r²SCAN+rVV10", "program": "dft", "energy_above_hull_meV_per_atom": 43, "magnetic_order": "none"}, "notes_on_the_results": {"notes": ["Another cut of this face gives 0.66 J/m², as the mean of its two sides."]}, "run_times": {"this_property": ["The learned potential PET-OMat, first guess at the structure, which DFT may not use (8 atoms): 11 s on 4 vCPUs (AMD EPYC).", "The learned potential PET-OMat, screening and relaxations of candidate slabs, 3 runs (at most 112 atoms): from 54 s (1 face) to 2.3 min (12 faces) on 16 vCPUs, summing to 4.2 min.", "r²SCAN+rVV10 relaxation in a fixed cell, 6 runs (cell with vacuum): from 68 s (16 atoms, 48 k-points, 9 steps) to 4.0 min (32 atoms, 24 k-points, 8 steps) on 16 vCPUs (Intel Xeon), summing to 14 min.", "r²SCAN+rVV10 single point, 10 runs: from 25 s (8 atoms, 858 k-points) to 1.9 min (32 atoms, 48 k-points, cell with vacuum) on 16 vCPUs (Intel Xeon), summing to 13 min.", "Together these used 8.3 vCPU-hours.", "These runs were for 6 cuts of its faces together."]}}